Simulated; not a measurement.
{"formula": "Sr2CaPuO6", "space_group": "P2_1/c", "property": "magnetic ordering temperature, exchange couplings and magnons", "method": {"name": "r²SCAN+U (U = 1 eV on Pu) fit to collinear orders' energies, with a classical Monte Carlo", "program": "The DFT code and UppASD 6.0.2", "known_error": "Our tests had too few crystals with such spins to give its error."}, "notes": ["These values belong to the calculated collinear order, which may well not be the real one, and another order would have others.", "The couplings are from the energies of collinear orders, with the relaxed crystal held. 17 runs were made, in cells of up to 40 atoms. The k-meshes have 16 to 36 points.", "The Curie–Weiss temperature is much rougher than an ordering temperature, and can have the wrong sign where couplings compete.", "With the same couplings, quantum spins S would have mean-field and Curie–Weiss temperatures (S + 1)/S times as large as these classical ones.", "With a U the couplings and magnons may still be too strong. Classical spins order too low, which can hide that in the temperature.", "The remaining notes are on the crystal's structure and ground state.", "With spin–orbit coupling a gap in r²SCAN+U is usually too narrow, so it needn't be nearer the real one than the gap without.", "r²SCAN+U can choose the wrong magnetic order, or give one to a crystal that really has none."], "caution": "Some of these results are doubtful; see the notes after them.", "structure": {"cell": {"a": 5.909, "b": 6.052, "c": 10.28, "beta": 125.22}, "sites": [["Sr", "4e", 0.2373, 0.0482, 0.7483], ["Ca", "2a", 0, 0, 0], ["Pu", "2d", 0.5, 0, 0.5], ["O", "4e", 0.1715, 0.1864, 0.4541], ["O", "4e", 0.2544, 0.7199, 0.442], ["O", "4e", 0.366, 0.0403, 0.2657]], "relaxed_in": "r²SCAN+U (U = 1 eV on Pu)", "starting_structure": "a calculated one from the Alexandria database"}, "values": {"curie_temperature_K": null}, "ground_state": {"method": "r²SCAN+U", "program": "dft", "energy_above_hull_meV_per_atom": 0, "magnetic_order": "ferromagnetic", "kind_of_order_is_decided_in_this_method": false}, "notes_on_the_results": {"notes": ["Because of the f moments of Pu, none of the figures below is given as a value.", "They are fitted to E = −Σ J e·e over pairs of unit vectors, so a positive J favours parallel spins. There are 6 couplings, out to 8.5 Å, which take in those of longer bonds. The fit has no separate term for one bond within that reach, at 8.46 Å, so its coupling is either missing or taken in by others. The fit misses the energies by 0.00 meV per spin, where those energies span 1.4 meV per spin. The spins are Pu 2.0 μB, by the orders' net moments. Spin–orbit coupling is left out, and the functional describes the f moments of Pu badly, so what follows may be far from the truth. One of the orders lies 0.27 meV per spin below the calculated order.", "The chief couplings in meV, each with the first atom's number of such neighbours: Pu–Pu +0.07 (2 at 5.91 Å), +0.18 (4 at 5.96 Å), +0.09 (4 at 5.96 Å), −0.01 (2 at 6.05 Å), −0.15 (2 at 8.40 Å), −0.23 (2 at 8.46 Å).", "All of one atom's couplings add up to: Pu +0.44 meV.", "Cooled in UppASD, the model ends in another collinear order, 0.27 meV per spin below this order. That gain is 55.4% of the cooled state's energy. In that state the Pu–Pu pairs at 5.96 Å that are parallel in this order have a mean cosine of 0.00, and the Pu–Pu pairs at 8.46 Å that are parallel in this order have a mean cosine of −1.00.", "In a classical Monte Carlo (UppASD) the cooled state orders at 2.4 K, against 3.8 K in mean field. That state isn't the collinear order that was calculated. The order's stiffness depends on distant couplings, which stand in for all longer ones, so the Monte Carlo's figure is rough. The Curie–Weiss temperature is +1.7 K for these classical spins.", "The remaining notes are on the crystal's structure and ground state.", "The ground state's moments on plutonium are the spins alone, without the orbital moments that spin–orbit coupling brings. The real moments on plutonium, and their order, may be quite different, or they may vanish.", "The magnetic order is undecided, since the lowest states are too close to rank with confidence.", "The gap depends on the order: in r²SCAN+U and on the same k-points, another state, with opposed spins and no net moment, has a gap that is 0.10 eV wider."]}, "run_times": {"this_property": ["r²SCAN+U single point, 16 runs (spin-polarised): from 26 s (20 atoms, 36 k-points) to 78 s (40 atoms, 18 k-points) on 16 vCPUs (Intel Xeon), summing to 15 min.", "r²SCAN+U single point (20 atoms, 36 k-points, spin-polarised): 63 s on 4 vCPUs (Intel Xeon).", "UppASD, classical Heisenberg Monte Carlo temperature scan with the model's ground state (2 spins and 16 couplings per cell, supercells of some thousands of spins): 24 s on 16 vCPUs (AMD EPYC).", "Together these used 4.2 vCPU-hours."]}}